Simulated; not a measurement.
{"formula": "Na2Mg(CO3)2", "space_group": "R-3", "property": "formation and cohesive energy", "units": {"formation energy": "eV per atom", "cohesive energy": "eV per atom"}, "notes": ["The measured volume is a single paper's, mostly at room temperature, and other papers' can differ from it by 1 or 2%.", "These energies are for 0 K, without zero-point motion, and without spin–orbit coupling unless their method names it.", "The starting structure is a measured one from the Crystallography Open Database, with 11 atoms in the primitive cell.", "A method without structure_from relaxed the crystal itself. Its time sums all of its runs on this crystal, with any search of magnetic orders. A method with structure_from starts from that ground state, whose runs its time leaves out, and so does one with relaxed_again_from, which then relaxes the crystal by its own method. Runs on elements and free atoms, which many crystals share, are mostly left out too. Machines differ, so like runs' times can differ severalfold. K-points are counted before symmetry."], "calculated": {"the local density approximation": [{"method": "LDA", "program": "our DFT code", "notes": ["Its PAW files were made for PBE, and in tests two programs' LDA formation energies typically differed by 0.01 eV per atom, and by 0.02 in oxides."], "values": {"formation energy": -2.162}, "volume_above_measured_percent": -6.2, "vCPU_hours": 0.041, "longest_run": "Our DFT code, LDA relaxation (11 atoms, 98 k-points, 8 steps): 8 s on 4 vCPUs (Intel Xeon)"}], "GGAs": [{"method": "BLYP", "program": "our DFT code", "values": {"formation energy": -1.937}, "volume_above_measured_percent": 5.5, "vCPU_hours": 0.042, "longest_run": "Our DFT code, BLYP single point (11 atoms, 98 k-points, spin-polarised): 9 s on 4 vCPUs (Intel Xeon)"}, {"method": "PBE", "program": "our DFT code", "values": {"formation energy": -1.877}, "volume_above_measured_percent": 3.7, "vCPU_hours": 0.042, "longest_run": "Our DFT code, PBE single point (11 atoms, 98 k-points, spin-polarised): 9 s on 4 vCPUs (Intel Xeon)"}, {"method": "PBEsol", "program": "our DFT code", "values": {"formation energy": -1.943}, "volume_above_measured_percent": -0.5, "vCPU_hours": 0.044, "longest_run": "Our DFT code, PBEsol single point (11 atoms, 432 k-points): 9 s on 4 vCPUs (Intel Xeon)"}, {"method": "revPBE", "program": "our DFT code", "values": {"formation energy": -1.761}, "volume_above_measured_percent": 8.8, "vCPU_hours": 0.041, "longest_run": "Our DFT code, revPBE relaxation (11 atoms, 98 k-points, 8 steps): 9 s on 4 vCPUs (Intel Xeon)"}, {"method": "RPBE", "program": "our DFT code", "values": {"formation energy": -1.756}, "volume_above_measured_percent": 9.8, "vCPU_hours": 0.049, "longest_run": "Our DFT code, RPBE single point (11 atoms, 98 k-points, spin-polarised): 9 s on 4 vCPUs (Intel Xeon)"}], "GGAs with dispersion forces": [{"method": "BEEF-vdW", "program": "VASP 6.6.1", "values": {"formation energy": -1.908}, "volume_above_measured_percent": 4.4}, {"method": "optB86b-vdW", "program": "VASP 6.6.1", "values": {"formation energy": -2.011}, "volume_above_measured_percent": -0.2}, {"method": "optB88-vdW", "program": "VASP 6.6.1", "values": {"formation energy": -2.064}, "volume_above_measured_percent": -0.2}, {"method": "PBE+D3", "program": "our DFT code", "values": {"formation energy": -1.941}, "volume_above_measured_percent": 0.1, "vCPU_hours": 0.043, "longest_run": "Our DFT code, PBE+D3 relaxation (11 atoms, 98 k-points, 7 steps): 9 s on 4 vCPUs (Intel Xeon)"}, {"method": "rev-vdW-DF2", "program": "VASP 6.6.1", "values": {"formation energy": -1.996}, "volume_above_measured_percent": 0.1}, {"method": "revPBE+D3", "program": "our DFT code", "values": {"formation energy": -1.884}, "volume_above_measured_percent": 1.0, "vCPU_hours": 0.044, "longest_run": "Our DFT code, revPBE+D3 single point (11 atoms, 98 k-points, spin-polarised): 9 s on 4 vCPUs (Intel Xeon)"}, {"method": "rVV10", "program": "VASP 6.6.1", "values": {"formation energy": -2.011}, "volume_above_measured_percent": 0.5}, {"method": "vdW-DF-cx", "program": "VASP 6.6.1", "values": {"formation energy": -1.965}, "volume_above_measured_percent": 0.8}, {"method": "vdW-DF2", "program": "VASP 6.6.1", "values": {"formation energy": -2.067}, "volume_above_measured_percent": 3.6}, {"method": "vdW-DF3-opt2", "program": "VASP 6.6.1", "values": {"formation energy": -2.023}, "volume_above_measured_percent": -0.8}], "meta-GGAs": [{"method": "LAK", "program": "VASP 6.6.1", "values": {"formation energy": -2.073}, "volume_above_measured_percent": -2.5}, {"method": "MS2", "program": "VASP 6.6.1", "values": {"formation energy": -1.911}, "volume_above_measured_percent": -1.5}, {"method": "revTPSS", "program": "VASP 6.6.1", "notes": ["In our tests this functional took one or more elements, which it isn't run on, to energies that seem too low by over 0.1 eV per atom. A compound could do the same."], "values": {"formation energy": -1.873}, "volume_above_measured_percent": 1.1}, {"method": "r²SCAN", "program": "our DFT code", "values": {"formation energy": -2.038, "cohesive energy": 5.32}, "volume_above_measured_percent": -1.5, "vCPU_hours": 0.051, "longest_run": "Our DFT code, r²SCAN single point with band energies (11 atoms, 98 k-points, bands at 139 k-points): 12 s on 4 vCPUs (AMD EPYC)"}, {"method": "r²SCAN", "program": "VASP 6.6.1", "values": {"formation energy": -2.045, "cohesive energy": 5.31}, "volume_above_measured_percent": -2.1}, {"method": "r²SCAN+D3", "program": "our DFT code", "values": {"formation energy": -2.07}, "volume_above_measured_percent": -3.0, "vCPU_hours": 0.053, "longest_run": "Our DFT code, r²SCAN+D3 single point with band energies (11 atoms, 98 k-points, bands at 139 k-points): 11 s on 4 vCPUs (Intel Xeon)"}, {"method": "r²SCAN+D4", "program": "our DFT code", "values": {"formation energy": -2.064}, "volume_above_measured_percent": -2.0, "vCPU_hours": 0.049, "longest_run": "Our DFT code, r²SCAN+D4 single point with band energies (11 atoms, 98 k-points, bands at 139 k-points): 11 s on 4 vCPUs (Intel Xeon)"}, {"method": "r²SCAN+rVV10", "program": "our DFT code", "values": {"formation energy": -2.077, "cohesive energy": 5.4}, "volume_above_measured_percent": -2.9, "vCPU_hours": 0.063, "longest_run": "Our DFT code, r²SCAN+rVV10 single point (11 atoms, 98 k-points, spin-polarised): 22 s on 4 vCPUs (AMD EPYC 7R43)"}, {"method": "SCAN", "program": "VASP 6.6.1", "values": {"formation energy": -2.079}, "volume_above_measured_percent": -3.2}], "hybrid functionals": [{"method": "B3LYP", "program": "our DFT code", "values": {"formation energy": -2.035}, "volume_above_measured_percent": 1.5, "vCPU_hours": 0.23, "longest_run": "Our DFT code, B3LYP single point with band energies (11 atoms, 50 k-points, bands at 1 k-point): 26 s on 16 vCPUs (AMD EPYC)"}, {"method": "HSE06", "program": "our DFT code", "values": {"formation energy": -1.949}, "volume_above_measured_percent": 0.1, "vCPU_hours": 0.18, "longest_run": "Our DFT code, HSE06 relaxation (11 atoms, 25 k-points, 6 steps): 20 s on 16 vCPUs (Intel Xeon)"}, {"method": "HSE06+D3", "program": "our DFT code", "values": {"formation energy": -2.014}, "volume_above_measured_percent": -3.6, "vCPU_hours": 0.17, "longest_run": "Our DFT code, r²SCAN+rVV10 single point (11 atoms, 98 k-points, spin-polarised): 22 s on 4 vCPUs (AMD EPYC 7R43)"}, {"method": "HSEsol", "program": "our DFT code", "values": {"formation energy": -2.011}, "volume_above_measured_percent": -2.9, "vCPU_hours": 0.81, "longest_run": "Our DFT code, HSEsol relaxation (11 atoms, 25 k-points, 6 steps): 2.6 min on 16 vCPUs (AMD EPYC)"}, {"method": "PBE0", "program": "our DFT code", "values": {"formation energy": -1.956}, "volume_above_measured_percent": -0.1, "vCPU_hours": 0.15, "longest_run": "Our DFT code, PBE0 relaxation (11 atoms, 25 k-points, 6 steps): 12 s on 16 vCPUs (AMD EPYC)"}, {"method": "r²SCAN0", "program": "our DFT code", "values": {"formation energy": -2.066}, "volume_above_measured_percent": -3.2, "vCPU_hours": 0.15, "longest_run": "Our DFT code, r²SCAN0 relaxation (11 atoms, 25 k-points, 7 steps): 13 s on 16 vCPUs (AMD EPYC)"}, {"method": "r²SCANh", "program": "our DFT code", "values": {"formation energy": -2.049}, "volume_above_measured_percent": -2.1, "vCPU_hours": 0.28, "longest_run": "Our DFT code, r²SCANh relaxation (11 atoms, 25 k-points, 6 steps): 34 s on 16 vCPUs (Intel Xeon)"}]}, "without_a_value": [{"methods": ["AM05 in VASP"], "why": "It ran, and gave no value of this that we count. Its report says: Elemental C couldn't be calculated in AM05, so there is no formation energy."}, {"methods": ["OFR2 in VASP"], "why": "Our set-up doesn't run it."}]}